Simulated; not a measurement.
{"formula": "LaMoO4", "space_group": "C2/c", "property": "relaxed structure and formation energy", "method": {"name": "r²SCAN+U (U = 2.7 eV on Mo)", "program": "dft", "known_error": "On oxides and halides with a U in our tests, it missed measured formation enthalpies by 0.03 eV per atom and volumes by 1% on average. Its competing phases and elements may have used any of our builds. Put on one zero, their energies agreed within 0.13 meV per atom in nine of ten, but about one magnetic run in fifty ended in another state."}, "notes": ["A learned potential took the relaxation's first steps, and DFT finished it. No distortion of lower symmetry was looked for, except any that an order of spins or orbitals brings, so the crystal may be unstable against one.", "The hull is built from a list of measured and predicted phases of these elements, in the same method. Most of those were relaxed by a learned potential and then loosely by DFT, which in a few left the potential's cell as it was.", "The energies of the metals with a U, and of O₂, F₂ and Cl₂, each have a shift that is fitted to measured formation enthalpies.", "A label such as O1 counts that element's sites, in the structure's order.", "The formation energy is relative to double hcp La, Mo's fitted energy and O₂'s fitted energy.", "Its gap is called direct or indirect in the zone of the magnetic cell, which is twice as large as the crystal's primitive cell and folds its bands.", "The gap in r²SCAN+U may be too narrow, but a U on Mo or W can also open a gap in a crystal that is really a metal.", "r²SCAN+U can choose the wrong magnetic order, or give one to a crystal that really has none.", "A U can give moments to a compound with one d electron that really has none, as it does the metal SrVO₃, and VO₂, whose ions really pair."], "caution": "Some of these results are doubtful; see the notes after them.", "structure": {"cell": {"a": 7.211, "b": 11.551, "c": 5.152, "beta": 129.69}, "sites": [["La", "4e", 0, 0.1333, 0.25], ["Mo", "4e", 0, 0.5966, 0.25], ["O", "8f", 0.1381, 0.2986, 0.6446], ["O", "8f", 0.2298, 0.4655, 0.187]], "relaxed_in": "r²SCAN+U (U = 2.7 eV on Mo)", "before_relaxation": {"source": "a calculated one from the Alexandria database", "space_group": "C2/c", "cell": {"a": 7.228, "b": 11.611, "c": 5.195, "beta": 129.27}, "sites": [["La", "4e", 0, 0.1339, 0.25], ["Mo", "4e", 0, 0.5942, 0.25], ["O", "8f", 0.1397, 0.298, 0.6452], ["O", "8f", 0.2293, 0.4665, 0.199]]}}, "values": {"formation_energy_eV_per_atom": -2.866, "energy_above_hull_meV_per_atom": 10, "band_gap_eV": 1.12, "gap_is_direct": false, "least_direct_gap_eV": 1.14, "density_g_per_cm3": 6.01, "volume_Å3_per_atom": 13.76, "magnetic_order": "antiferromagnetic", "kind_of_order_is_decided_in_this_method": true, "net_moment_μB_per_formula_unit": 0.0, "dimensions_of_bonding": 3, "is_polar": false, "nearest_neighbours_Å": {"Mo–O": 1.86, "La–O": 2.43}, "neighbours": {"La": "8 O at 2.43 to 2.62 Å", "Mo": "6 O (2 at 1.86, 2 at 1.89 and 2 at 2.41 Å)", "O1": "1 Mo at 1.86 Å and 2 La at 2.43 and 2.49 Å", "O2": "2 Mo at 1.89 and 2.41 Å and 2 La at 2.51 and 2.62 Å"}, "shortest_distances_of_other_pairs_Å": {"Mo–Mo": 3.41, "La–Mo": 3.63, "La–La": 3.88}, "lowest_mixture_of_other_formulas": [{"formula": "La2MoO6", "space_group": "I4_1/acd", "share_of_atoms": 0.75, "formation_energy_eV_per_atom": -3.151, "structure_is_from": "the Materials Project"}, {"formula": "MoO2", "space_group": "P4_2/mnm", "share_of_atoms": 0.25, "formation_energy_eV_per_atom": -2.052, "structure_is_from": "the Materials Project"}], "energy_above_that_mixture_meV_per_atom": 10}, "notes_on_the_results": {"notes": ["Through its 8 O, La shares edges with 4 La and 4 Mo, and corners with 4 Mo. Through its 6 O, Mo shares edges with 4 La and 2 Mo, and corners with 4 La.", "Learned potentials relaxed some other structures of this formula and put them higher, and DFT didn't calculate them, so one may still be lower. The nearest is in space group P2_1/c, and is estimated to lie about 55 meV per atom higher.", "The relaxed crystal is itself among the listed phases, one from Alexandria.", "Occupations of the d shells' natural orbitals, out of 1 for each spin, with U = 2.7 eV on Mo: Mo, majority 0.97, 0.39, 0.38, 0.35, 0.33 and minority 0.37, 0.36, 0.32, 0.30, 0.23.", "The electrons with a U may settle in several states, and this is the lowest that a search found in this cell.", "A U works against bonds between atoms of Mo or W, and favours moments in their place: in our tests with r²SCAN, it removed the pairs of MoO₂'s measured structure, and took the real La₂Mo₂O₇ from 9 to 67 meV per atom above the hull. Here such atoms have moments and lie near enough to bond, so those moments, the structure and any gap may be false, and the crystal may seem more stable than it is."]}, "run_times": {"relaxation_and_ground_state": ["The learned potential PET-MAD, first guess at the structure, which DFT may not use (12 atoms): 20 s on 4 vCPUs (Intel Xeon).", "r²SCAN+U single point, 12 runs: from 9 s (12 atoms, 120 k-points, light settings) to 2.2 min (12 atoms, 240 k-points, spin-polarised) on 4 vCPUs, summing to 6.0 min.", "r²SCAN+U single point, 9 runs (spin-polarised): from 8 s (24 atoms, 60 k-points, light settings) to 13 s (24 atoms, 4×4×4 k-mesh, light settings) on 16 vCPUs (AMD EPYC), summing to 94 s.", "r²SCAN+U search for the lowest filling of the orbitals, 2 runs (spin-polarised, light settings): 16 s (24 atoms, 8 k-points) and 1.7 min (12 atoms, 16 k-points) on 4 vCPUs (Intel Xeon 6975P-C).", "r²SCAN+U relaxation (12 atoms, 120 k-points, spin-polarised, 8 steps): 38 s on 4 vCPUs (AMD EPYC 9R45).", "r²SCAN+U single point with band energies (24 atoms, 120 k-points, bands at 115 k-points, spin-polarised): 4 s on one H100 GPU.", "r²SCAN+U single point with band energies (24 atoms, 120 k-points, bands at 30 k-points, spin-polarised): 59 s on 4 vCPUs (AMD EPYC 9R45).", "Together these used 65 vCPU-minutes and 4 s of an H100."]}}